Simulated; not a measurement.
{"formula": "C32H32N2O4Zn", "space_group": "C2", "property": "relaxed structure and formation energy", "method": {"name": "r²SCAN+rVV10", "program": "dft", "known_error": "On molecular and organic crystals with hydrogen in our tests, none with a Hubbard U, it put 14 formation energies 0.1 eV per atom below their measured enthalpies, and made volumes 5% too small, on average. Its competing phases and elements may have used any of our builds. Put on one zero, their energies agreed within 0.13 meV per atom in nine of ten, but about one magnetic run in fifty ended in another state."}, "notes": ["The hull is built from a list of measured and predicted phases of these elements, in the same method. Most of those were relaxed by a learned potential and then loosely by DFT, which in a few left the potential's cell as it was.", "The formation energy leaves out zero-point energy, which matters with so much hydrogen.", "The cohesive energy is relative to free atoms, and not to free molecules.", "An organic compound can lie far above the hull and still keep, since its bonds change only over high barriers.", "The groups are judged by their atoms' distances, and leave out bonds to metals.", "A label such as H1 counts that element's sites, in the structure's order.", "The formation energy is relative to N₂ molecules, H₂ molecules, hcp Zn, graphite and O₂ molecules.", "Our list of phases has no other structure of this formula, so none was compared.", "In a crystal of molecules, the gap in r²SCAN+rVV10 was typically 35 to 45% narrower than by G₀W₀ in our tests."], "caution": "Some of these results are doubtful; see the notes after them.", "structure": {"cell": {"a": 17.445, "b": 8.312, "c": 12.057, "beta": 132.54}, "sites": [["N", "4c", 0.1338, -0.0091, 0.1448], ["H", "4c", 0.0538, 0.9111, 0.6151], ["H", "4c", -0.0074, 0.3435, 0.3238], ["H", "4c", 0.0616, 0.5577, 0.2692], ["H", "4c", 0.0635, 0.6796, 0.4591], ["H", "4c", 0.0556, 0.6663, -0.0103], ["H", "4c", 0.0936, 0.2573, 0.5882], ["H", "4c", 0.1657, 1.0212, 0.8679], ["H", "4c", 0.129, 0.4402, 0.1886], ["H", "4c", 0.1678, 0.3977, 0.0881], ["H", "4c", 0.1705, 0.551, 0.7296], ["H", "4c", 0.2439, 0.1369, 0.0891], ["H", "4c", 0.1802, 0.4675, 0.8736], ["H", "4c", 0.2273, 0.8032, 0.1792], ["H", "4c", 0.2445, 0.9018, 0.3585], ["H", "4c", 0.2662, 0.8049, 0.7337], ["H", "4c", 0.2391, 0.4191, 0.4471], ["Zn", "2a", 0, 0.107, 0], ["C", "4c", -0.0126, 0.6604, 0.7605], ["C", "4c", 0.013, 0.728, 0.3456], ["C", "4c", 0.052, 0.8572, 0.6951], ["C", "4c", 0.0519, 0.2512, 0.3753], ["C", "4c", 0.0529, 0.7219, 0.9057], ["C", "4c", 0.0665, 0.1794, 0.284], ["C", "4c", 0.1162, 0.9201, 0.84], ["C", "4c", 0.1176, 0.8532, 0.9472], ["C", "4c", 0.1078, 0.2037, 0.5216], ["C", "4c", 0.1459, 0.0589, 0.3541], ["C", "4c", 0.176, 0.9792, 0.2833], ["C", "4c", 0.1838, 0.0828, 0.5883], ["C", "4c", 0.1906, 0.911, 0.1086], ["C", "4c", 0.2029, 0.013, 0.5054], ["C", "4c", 0.1954, 0.4147, 0.1997], ["C", "4c", 0.2243, 0.5233, 0.8496], ["O", "4c", 0.0083, 0.2266, 0.1449], ["O", "4c", 0.2334, 0.0454, 0.7337]], "relaxed_in": "r²SCAN+rVV10", "before_relaxation": {"source": "a measured one from the Crystallography Open Database", "space_group": "C2", "cell": {"a": 17.569, "b": 8.758, "c": 11.981, "beta": 130.28}, "sites": [["N", "4c", 0.1314, 0, 0.136], ["H", "4c", 0.0082, 0.8663, 0.6026], ["H", "4c", 0.0104, 0.3254, 0.3425], ["H", "4c", 0.0269, 0.5442, 0.2019], ["H", "4c", 0.0638, 0.6456, 0.4102], ["H", "4c", 0.0777, 0.6777, 0.0145], ["H", "4c", 0.0995, 0.2501, 0.5788], ["H", "4c", 0.1195, 0.9947, 0.8228], ["H", "4c", 0.1619, 0.4212, 0.2273], ["H", "4c", 0.1831, 0.4043, 0.1193], ["H", "4c", 0.2044, 0.5839, 0.8033], ["H", "4c", 0.2099, 0.1227, 0.0311], ["H", "4c", 0.2122, 0.4951, 0.924], ["H", "4c", 0.2269, 0.844, 0.1637], ["H", "4c", 0.2309, 0.9294, 0.3301], ["H", "4c", 0.2434, 0.8324, 0.7238], ["H", "4c", 0.2476, 0.452, 0.462], ["Zn", "2a", 0, 0.1112, 0], ["C", "4c", 0.0012, 0.6362, 0.8019], ["C", "4c", 0.0198, 0.696, 0.3211], ["C", "4c", 0.023, 0.8269, 0.6868], ["C", "4c", 0.0574, 0.248, 0.3793], ["C", "4c", 0.0649, 0.7159, 0.9313], ["C", "4c", 0.0713, 0.1797, 0.2857], ["C", "4c", 0.0894, 0.905, 0.8189], ["C", "4c", 0.11, 0.8492, 0.9421], ["C", "4c", 0.1111, 0.2034, 0.5213], ["C", "4c", 0.1464, 0.0676, 0.3486], ["C", "4c", 0.1748, 0.9916, 0.2731], ["C", "4c", 0.1833, 0.0887, 0.5817], ["C", "4c", 0.1841, 0.9241, 0.092], ["C", "4c", 0.2022, 0.0247, 0.4972], ["C", "4c", 0.2131, 0.417, 0.2199], ["C", "4c", 0.2496, 0.5423, 0.9004], ["O", "4c", 0.0135, 0.2249, 0.1484], ["O", "4c", 0.2321, 0.0525, 0.7263]]}}, "values": {"formation_energy_eV_per_atom": -0.132, "energy_above_hull_meV_per_atom": 184, "cohesive_energy_eV_per_atom": 4.98, "band_gap_eV": 2.17, "gap_is_direct": false, "least_direct_gap_eV": 2.22, "density_g_per_cm3": 1.48, "volume_Å3_per_atom": 9.07, "magnetic_order": "none", "covalent_groups_of_non_metals_per_formula_unit": {"C16H16NO2": 2}, "dimensions_of_bonding": 0, "is_polar": true, "nearest_neighbours_Å": {"H–C": 1.08, "N–C": 1.29, "C–O": 1.3, "C–C": 1.38, "Zn–O": 1.93}, "neighbours": {"N": "2 C at 1.29 and 1.48 Å (116° apart) and 1 Zn at 1.98 Å", "H1, H2, H3, H4, H5, H6, H7, H8, H9, H10, H11, H12, H13, H14, H15 and H16": "1 C at 1.08 to 1.10 Å", "Zn": "2 O at 1.93 Å and 2 N at 1.98 Å [ZnO₂N₂ tetrahedron, angles 98 to 122°]", "C1, C2, C3, C4, C5, C7, C9 and C14": "1 H at 1.08 to 1.09 Å and 2 C at 1.38 to 1.42 Å (C–C–C 119 to 122°)", "C6 and C12": "1 O at 1.30 to 1.37 Å and 2 C at 1.38 to 1.43 Å", "C8 and C10": "3 C at 1.39 to 1.51 Å", "C11": "1 H at 1.10 Å, 1 N at 1.29 Å and 1 C at 1.43 Å (N–C–C 128°)", "C13": "1 H at 1.09 Å, 1 N at 1.48 Å and 2 C at 1.51 and 1.52 Å", "C15": "3 H at 1.09 Å and 1 O at 1.42 Å", "C16": "3 H at 1.09 Å and 1 C at 1.52 Å", "O1": "1 C at 1.30 Å and 1 Zn at 1.93 Å (C–O–Zn 122°)", "O2": "2 C at 1.37 and 1.42 Å (117° apart)"}, "lowest_mixture_of_other_formulas": [{"formula": "C", "share_of_atoms": 0.38}, {"formula": "CH4", "space_group": "I-43m", "share_of_atoms": 0.352, "formation_energy_eV_per_atom": -0.258, "structure_is_from": "the Materials Project"}, {"formula": "NH3·H2O", "space_group": "Pbca", "share_of_atoms": 0.197, "formation_energy_eV_per_atom": -0.675}, {"formula": "H2O", "space_group": "R-3", "share_of_atoms": 0.042, "formation_energy_eV_per_atom": -1.067, "structure_is_from": "the Materials Project"}, {"formula": "ZnO", "space_group": "P6_3mc", "share_of_atoms": 0.028, "formation_energy_eV_per_atom": -1.665, "structure_is_from": "the Materials Project"}], "energy_above_that_mixture_meV_per_atom": 184}, "measured": ["Measured at 298 K: a = 17.569 Å, b = 8.758 Å, c = 11.981 Å and β = 130.28° (J. Chem. Soc., Dalton Trans., 2002; COD 7010834). The relaxed volume is 8.4% smaller. In the measured cell, the relaxed fractional coordinates put the farthest atom 0.81 Å from its measured place."], "notes_on_the_results": {"notes": ["DFT reaches this structure both by itself and after a learned potential has taken the relaxation's first steps. No distortion of lower symmetry was looked for, except any that an order of spins or orbitals brings, so the crystal may be unstable against one.", "The crystal's relaxation moved far from the starting structure.", "Its volume ends 8% smaller than in the measured structure from which it began. The calculation leaves out thermal and zero-point expansion.", "The strongest bonds, judged by their lengths, form separate ZnC₃₂O₄N₂H₃₂ groups, and the shortest contact between those is H–H at 2.04 Å. Between atoms other than H it is C–O at 3.23 Å.", "No moments survive from a start with parallel spins.", "The band gap is indirect, from the zone-boundary point k = (0, 0, 0.5) to a point near k = (0, 0.33, 0). The least direct gap lies at a point near k = (0.44, 0, 0.06). Here k is in the reciprocal axes of the conventional cell."]}, "run_times": {"relaxation_and_ground_state": ["The learned potential PET-MAD, first guess at the structure, which DFT may not use (71 atoms): 76 s on 4 vCPUs (AMD EPYC).", "r²SCAN+rVV10 single point, 2 runs (71 atoms, 16 k-points, spin-polarised): 16 to 25 s each on 16 vCPUs.", "r²SCAN+rVV10 relaxation, 4 runs (71 atoms): from 15 s (18 k-points, 2 steps) to 2.0 min (16 k-points, 14 steps) on 16 vCPUs, summing to 3.4 min.", "r²SCAN+rVV10 single point with band energies, 2 runs (71 atoms, 18 k-points): 16 s (bands at 25 k-points) and 61 s (bands at 47 k-points) on 16 vCPUs (AMD EPYC).", "Together these used 91 vCPU-minutes."]}}